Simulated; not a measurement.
{"formula": "TiSnO3", "space_group": "R-3", "property": "point defect", "of": {"defect": "Sn vacancy"}, "method": {"name": "r²SCAN+rVV10 supercell at one k-point, searched from several starting structures in PBEsol, corrected for its size, and set against HSE06's band edges", "program": "VASP 6.6.1, with our DFT code for the band edges and the permittivity, and pydefect 0.10.1 for the correction"}, "notes": ["Charges from +2 to −2 were calculated, in a supercell of 60 atoms whose images lie 10.1 Å apart. There, at one mean-value k-point, away from Γ, VASP relaxed 19 defect structures with PBEsol, and then, with r²SCAN+rVV10, the best at each charge that the defect held. A relaxation stops, often at its first step in the second functional, once it is predicted to gain under 4 meV more in the first or 8 meV in the second, and that gain is counted. One that runs out of steps may have up to 50 meV left. The size correction (after Kumagai and Oba) uses a static permittivity of 10 to 30 by axis.", "At a charge of 0 or above, the vacancy's holes can bond the anions around it in many ways. So further starting structures brought those anions together, or moved one towards the empty site. The most promising new structures, if any, were also relaxed in r²SCAN+rVV10, and count where it finds them clearly lower. A still lower one isn't ruled out.", "The remaining notes are on the crystal's structure and ground state.", "The gap in r²SCAN+rVV10 is typically 20 to 30% too narrow, by our tests."], "caution": "Some of these results are doubtful; see the notes after them.", "values": {"host_band_gap_eV": 1.89, "stable_charges": [0, -1, -2], "transition_levels": [{"charges": "0/-1", "above_valence_band_eV": 0.01, "below_conduction_band_eV": 1.88, "kind": "shallow acceptor"}, {"charges": "-1/-2", "above_valence_band_eV": 0.06, "below_conduction_band_eV": 1.83, "kind": "shallow acceptor"}], "formation_energy_with_fermi_level_at_valence_band_top_eV": {"0": 2.86, "-1": 2.87, "-2": 2.93}, "formation_energy_with_fermi_level_in_mid_gap_eV": 1.04, "growth_for_these_energies": {"favours_the_defect": "most", "chemical_potentials_from_elements_at_0_K_eV": {"Sn": 0.0}, "in_equilibrium_with": ["the phases into which the crystal would decompose, in its place", "elemental Sn"]}}, "structure": {"cell": {"a": 5.061, "c": 20.541}, "sites": [["Ti", "6c", 0, 0, 0.1701], ["Sn", "6c", 0, 0, 0.393], ["O", "18f", 0.0012, 0.3554, 0.5519]], "relaxed_in": "r²SCAN+rVV10", "starting_structure": "a calculated one from the Materials Project"}, "ground_state": {"method": "r²SCAN+rVV10", "program": "our DFT code", "energy_above_hull_meV_per_atom": 27, "magnetic_order": "none"}, "notes_on_the_results": {"notes": ["Aligned by the mean electrostatic potential, HSE06's valence-band top lies 0.17 eV below r²SCAN+rVV10's, and its conduction-band bottom 0.53 eV above r²SCAN+rVV10's, whose gap is 1.19 eV with the supercell's settings. These values leave out spin–orbit coupling, which hardly changes the ground state's gap. Unless it is said below, a deep level stays put while those edges move, so its depth changes by that edge's shift.", "The level (0/−1) is shallow: no deeper state of its hole was found by a search that began in PBEsol, and a hydrogen-like model with a calculated band mass of 0.44 free-electron masses binds it by roughly 0.014 eV. The level (−1/−2) is shallow: no deeper state of its hole was found by a search that began in PBEsol, and a hydrogen-like model with a calculated band mass of 0.44 free-electron masses binds it by roughly 0.057 eV.", "At a charge of −2, its 3 nearest O (at first 2.12 Å away) move about 0.15 Å outwards.", "These energies put the crystal 27 meV per atom above its competing phases of other formulas, which is within the functional's error, so it is taken as level with them, which narrows the chemical potentials' range or fixes them.", "With the Fermi level at the valence-band top, the formation energy is 8.25 eV at a charge of +2 and 6.99 eV at +1. By these runs those charges are never stable, and in a larger cell the defect may not keep them.", "O₂ is taken as no richer than at 1000 K and 1 bar, and all else is at 0 K. With the Fermi level less than 0.43 eV below the conduction-band bottom its energy is below zero, so it would form until it had pushed the Fermi level back."], "on_the_method": {"known_error": "This sort of defect wasn't checked systematically, but donors' levels deeper than 0.1 eV were 0.4 eV from measured ones on average, and anion vacancies' 0.6 eV; formation energies were 0.5 eV off for Schottky and Frenkel pairs, nearly all in halides, and a like calculation of neutral oxygen vacancies was 0.8 eV off."}}, "run_times": {"this_property": ["Our DFT code, r²SCAN single point, 2 runs (10 atoms): 6 s (81 k-points) and 10 s (256 k-points) on 4 vCPUs (AMD EPYC).", "Our DFT code, r²SCAN single point with band energies, 3 runs (10 atoms, 81 k-points): from 8 s (bands at 33 k-points) to 10 s (bands at 69 k-points) on 4 vCPUs (AMD EPYC), summing to 26 s.", "Our DFT code, HSE06 single point with band energies (10 atoms, 108 k-points, bands at 2 k-points): 52 s on 16 vCPUs (Intel Xeon).", "Our DFT code, r²SCAN single point with band energies (10 atoms, 196 k-points, bands at 4 k-points): 5 s on 4 vCPUs (AMD EPYC 9R45).", "Our DFT code, r²SCAN DFPT Γ-point phonons, permittivity and Born charges with their ground state (10 atoms, 108 k-points, further k-points of its own for the field's response): 67 s on 4 vCPUs (Intel Xeon 6975P-C).", "pydefect, finite-size charge corrections, 17 runs: 2 to 3 s each on 4 vCPUs, summing to 38 s.", "Its runs, timed or not, include those on the perfect crystal, and any on an element, but not those behind its hull of competing phases."]}}